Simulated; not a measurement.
{"formula": "Y2AuAl6Ge4", "space_group": "R-3m", "property": "Mössbauer parameters", "of": {"nucleus": "197Au"}, "method": {"name": "r²SCAN", "program": "dft", "known_error": "Those of linear gold(I) were 11 to 38% too small, and those of square-planar gold(III) up to 1.9 mm/s off, most of all where the measured one is near zero."}, "notes": ["Spin–orbit coupling is left out, which can move the gradients at and beside Au. In our tests it moved some heavy elements' by next to nothing, and Bi's in Bi₂Se₃ by over half.", "The line was fitted to shifts from −1.47 to +2.45 mm/s, so one outside that range may be further off."], "values": {"sites": {"Au": {"isomer_shift_mm_per_s": null, "quadrupole_splitting_mm_per_s": 0.89, "Vzz_1e21_V_per_m2": 8.36, "asymmetry": 0, "Vzz_axis": "along c (towards a neighbouring Al)"}}}, "structure": {"cell": {"a": 4.217, "c": 50.934}, "sites": [["Y", "6c", 0, 0, 0.4339], ["Au", "3a", 0, 0, 0], ["Al", "6c", 0, 0, 0.0504], ["Al", "6c", 0, 0, 0.1851], ["Al", "6c", 0, 0, 0.318], ["Ge", "6c", 0, 0, 0.135], ["Ge", "6c", 0, 0, 0.2663]], "relaxed_in": "r²SCAN", "starting_structure": "a calculated one, made by putting other elements into a structure from the Materials Project or the Crystallography Open Database and relaxing it with the learned potential PET-OMat"}, "ground_state": {"method": "r²SCAN", "program": "dft", "energy_above_hull_meV_per_atom": 0, "magnetic_order": "none"}, "notes_on_the_results": {"notes": ["The parameters are for atoms at rest. Velocities are for the γ ray of 77.3 keV. The splitting has the sign of eQVzz, for the ground level's tabulated quadrupole moment Q of +547 mb (Stone, IAEA, INDC(NDS)-0833, 2021).", "At Au the isomer shift comes out as +5.68 mm/s.", "By Löwdin's projections in the DFT code, Au's d orbitals hold 9.46 electrons, and dxy + dx²−y² − (dxz + dyz)/2 − dz² is +0.02, with z along the axis of Vzz. These counts move charge from anions to cations, so they compare only between sites with like neighbours, and to about 0.03 electron. A positive imbalance makes Vzz more positive, but uneven p orbitals, which aren't counted, often outweigh it.", "The isomer shift is against a source in Pt, from the density at the nucleus by a straight line that is fitted to the measured shifts of 12 sites. It misses those by nearly a fifth of their range, so the shift isn't given as a value."]}, "run_times": {"this_property": ["r²SCAN single point with electric field gradients (13 atoms, 675 k-points): 37 s on 4 vCPUs (Intel Xeon).", "r²SCAN single point with electric field gradients on a coarser k-mesh as a check (13 atoms, 361 k-points): 35 s on 4 vCPUs (Intel Xeon).", "r²SCAN single point (13 atoms, 361 k-points): 29 s on 4 vCPUs (AMD EPYC).", "Together these used 6.7 vCPU-minutes."]}}